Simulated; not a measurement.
{"formula": "Ti4NiZn3", "space_group": "P4/mmm", "property": "plasma frequency and Fermi velocity", "method": {"name": "r²SCAN", "program": "The DFT code and BoltzTraP2 26.3.1", "known_error": "In our tests on 28 metals, its plasma frequencies missed the measured ones by 13% in the median and were mostly too high, most of all in the magnets Fe and FeSn, at 1.7 and 2.6 times the measured."}, "notes": ["BoltzTraP2 interpolated the bands from 264 irreducible k-points. The sums over the Fermi surface are at 300 K, without spin–orbit coupling. The plasma frequency is Drude's, unscreened. All electrons are taken to have one mean free path λ, which isn't calculated. Correlations that make electrons heavier are left out.", "These are the figures of the magnetic order that is given, and can change much with that order.", "The remaining notes are on the crystal's structure and ground state.", "r²SCAN can give a metal moments that are too large, or that the real one lacks, and can choose the wrong order."], "structure": {"cell": {"a": 3.066, "c": 12.722}, "sites": [["Ti", "2g", 0, 0, 0.1121], ["Ti", "2g", 0, 0, 0.3696], ["Ni", "1c", 0.5, 0.5, 0], ["Zn", "1d", 0.5, 0.5, 0.5], ["Zn", "2h", 0.5, 0.5, 0.2401]], "relaxed_in": "r²SCAN", "starting_structure": "a calculated one from the Alexandria database"}, "values": {"plasma_frequency_eV": 2.58, "rms_fermi_velocity_1e5_m_per_s": 3.16, "resistivity_times_mean_free_path_1e-16_ohm_m2": 24.5, "lowest_plasma_frequency_eV": 0.92, "highest_plasma_frequency_eV": 3.09, "resistivity_times_mean_free_path_along_best_axis_1e-16_ohm_m2": 17.3, "resistivity_times_mean_free_path_along_worst_axis_1e-16_ohm_m2": 144}, "ground_state": {"method": "r²SCAN", "program": "dft", "energy_above_hull_meV_per_atom": 38, "magnetic_order": "antiferromagnetic"}, "notes_on_the_results": {"notes": ["The plasma frequency is 3.09 eV in the ab plane and 0.92 along c, with a root mean square of 2.58. On their own k-mesh, these sums have 0.38 states per eV and atom at the Fermi level.", "The resistivity times λ is 17.3 × 10⁻¹⁶ Ω m² in the ab plane and 144 along c, with a harmonic mean of 24.5."]}, "run_times": {"this_property": ["r²SCAN single point with band energies, 5 runs (16 atoms, 392 k-points, spin-polarised): from 23 s (bands at 55 k-points) to 67 s (bands at 320 k-points) on 16 vCPUs (AMD EPYC), summing to 3.8 min.", "BoltzTraP2, band interpolation and Boltzmann transport, 3 runs (16 atoms, 20 bands): from 5 s (55 irreducible k-points) to 7 s (264 irreducible k-points) on 4 vCPUs (Intel Xeon), summing to 17 s.", "Together these used 62 vCPU-minutes."]}}